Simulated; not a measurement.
{"formula": "SrAuAs2", "space_group": "Cmcm", "property": "Bader charges", "method": {"name": "r²SCAN, with Bader's analysis of the density", "program": "our DFT code", "known_error": "In our tests on over 100 crystals, our DFT code's and VASP's mean charges of an element differed by 0.01 e in the median, and by about 0.3 e at most, in perchlorates, where our DFT code's match a calculation with all the electrons."}, "notes": ["Sites are numbered by element in the order of the structure's list, and are given only where an element's atoms differ by 0.05 e or more.", "A Bader charge is not an oxidation state: in a salt it's usually smaller, and in an alloy it also counts how the atoms share the space.", "Our own script averages the atoms' charges, and gives any maximum of the density on a bond between two like atoms of a non-metal or metalloid to those atoms.", "Electrons between the atoms, as in an electride, count as an atom's unless the density has a maximum there.", "The values leave out spin–orbit coupling."], "structure": {"cell": {"a": 4.515, "b": 17.159, "c": 4.877}, "sites": [["Sr", "4c", 0, 0.1059, 0.25], ["Au", "4c", 0, 0.3241, 0.25], ["As", "4c", 0, 0.4733, 0.25], ["As", "4c", 0, 0.7459, 0.25]], "relaxed_in": "r²SCAN", "starting_structure": "a calculated one from the Alexandria database"}, "values": {"mean_charges_e": {"Sr": 1.47, "Au": -0.54, "As": -0.47}, "charges_of_unlike_sites_e": {"As1": -0.69, "As2": -0.25}, "mean_basin_volumes_Å3": {"Sr": 19.5, "Au": 24.4, "As": 25.3}}, "ground_state": {"method": "r²SCAN", "program": "our DFT code", "energy_above_hull_meV_per_atom": 122, "magnetic_order": "none"}, "run_times": {"this_property": ["Our DFT code, r²SCAN single point with Bader charges (8 atoms, 540 k-points): 59 s on 4 vCPUs (Intel Xeon)."]}}